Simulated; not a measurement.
{"material": "Pm-3m YbPd(110) on Fm-3m Co₂MnGa(110)", "family": "joints between two conductors", "design": {"substrate": "Co2MnGa", "film": "YbPd", "fit": 1}, "method": "Our DFT code. r²SCAN+rVV10 with PAW at 480 eV and a dipole correction, on two stoichiometric slabs that meet at one interface, in vacuum. Each slab is about 12 Å thick. The learned potential PET-MAD, with D3, thins the strained film, relaxes each slab's far face, and searches the placings of a few stored endings. It moves a magnetic metal, and some other magnets, only as a whole, and those thin as a usual metal does. For up to three pairs of endings, DFT then relaxes up to 6 Å on each side of the interface, with the rest of the film rigid, and the same atoms of each slab alone. The values are those of the pair with the highest work of separation less the cost of its two cuts, which is the potential's less what the bare slabs gain in DFT. The crystals were relaxed once beforehand in VASP's r²SCAN+rVV10, and PET-MAD ranked their faces.", "check_against_measurements": {"summary": "The works were compared with published values for 30 pairs. The 6 pairs of solid elements, whose values rest on estimated surface energies, were 0.27 J/m² off (root mean square), but the 24 of a metal on a carbide, nitride or boride, mostly measured as liquid drops and then raised by 28% (the median by which the solid metals' calculated surface energies exceed their liquids' measured surface tensions), were 1.3 J/m² too high on average, and their differences hardly beat predicting none (1.15 against 1.26 J/m²). The work functions of 41 faces, nearly all of elements, were 0.31 eV off, and 0.11 eV too low on average. Works between other compounds, and the distance, are unchecked. About a fifth of the library was added after this comparison: most of its magnets, ordered alloys and semimetals, every crystal of over 24 atoms, and those with Pr, Nd or a noble gas.", "properties": {"work of separation": {"bar": "missed, with an error in a change of 1.18 J/m², against a bar of 0.45 and 1.44 for predicting no change", "least_change_taken_as_resolved": "1.45 J/m²"}, "contact potential": {"bar": "missed, with an error in a change of 0.41 eV, against a bar of 0.30 and 0.82 for predicting no change", "least_change_taken_as_resolved": "0.45 eV"}}}, "no_result": "The electrons did not reach self-consistency.", "run_times": ["structure search with the learned potential PET-MAD and D3 (78 atoms): 132 s on 16 vCPUs (AMD EPYC).", "a step, with no result: 6,853 s on 16 vCPUs (AMD EPYC).", "r²SCAN+rVV10 relaxation of a slab in our DFT code (30 atoms): 178 s on 16 vCPUs (AMD EPYC).", "r²SCAN+rVV10 relaxation of a slab in our DFT code (48 atoms): 340 s on 16 vCPUs (AMD EPYC).", "r²SCAN+rVV10 single point of a slab in our DFT code (30 atoms): 144 s on 16 vCPUs (AMD EPYC).", "r²SCAN+rVV10 single point of a slab in our DFT code (48 atoms): 90 s on 16 vCPUs (AMD EPYC)."]}